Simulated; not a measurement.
{"material": "perovskite BaSnO₃, as a (111) film at −2% biaxial strain", "wanted": "its permittivity, soft modes and gap, as a capacitor's dielectric", "series": ["perovskite BaMO₃, as a (111) film at −2% biaxial strain: M changes", "perovskite BaSnO₃, as a (hkl) film at −2% biaxial strain: the film's plane changes", "perovskite BaSnO₃, as a (111) film under biaxial strain: the strain changes", "perovskite ASnO₃, as a (111) film at −2% biaxial strain: A changes"], "method": "Plane-wave PAW DFT in VASP 6.6.1 (a patched build, r10), at 0 K and without spin, in a neutral periodic cell, Ba₄Sn₄O₁₂. It has a cutoff of 600 eV, mostly the GW potentials, a correction for Pulay stress, and 16 k-points, moved a quarter of a step off Γ. The learned potential PET-MAD searched for distortions from 33 shaken starts, and PBEsol relaxed its lowest minimum. Each functional relaxed the atoms and the lattice itself, and went on downhill wherever a vibration at Γ was unstable, alone or with a strain, whose stiffness was taken from the learned potential. So only distortions with this cell's period were tried. The film is a bulk cell with no surfaces, which can stretch and shear out of its plane. Its strain is counted from the stress-free cell's lattice in the same functional, made cubic at its own volume, and is positive in tension. Force constants are by central differences: along all 57 directions in PBEsol, and along the soft and polar ones (9 in r²SCAN+rVV10 and 9 in the LDA) in the others, with PBEsol's between the rest. Optical permittivities and Born charges are by perturbation theory, which VASP doesn't have for meta-GGAs. So each permittivity that is labelled r²SCAN+rVV10 has that functional's structure and forces, but PBEsol's optical part and Born charges on that structure. For fields of 1 MV/cm, the atoms are relaxed at fixed strain under the field's forces on their zero-field Born charges, with the symmetry that the field leaves. Gaps are on a finer mesh through Γ. A hybrid's is for the r²SCAN+rVV10 structure, as PBEsol's gap there plus the hybrid's change from it on a coarse mesh. The dielectric-dependent hybrid is PBE0 with its share of exact exchange set to 1 over PBEsol's mean optical permittivity there.", "definitions": "Permittivities are relative and at fixed strain, for one domain with classical ions at 0 K, and have no part from moving walls, hopping defects or carriers. a, b and c are the conventional axes of the ideal perovskite structure, as this cell deforms them. Where it shears them, values along a, b and c are along the three perpendicular directions that lie nearest to them. A mean is a third of the trace. A numerical range is for every force constant being 0.1 eV/Å² stiffer or softer, and a permittivity is given as over a value where a direction that carries a dipole is too flat to resolve. The permittivity between two fields is the change in electric displacement over the change in field, each applied to the relaxed cell. An axis's soft mode is the lowest transverse vibration that gives at least a tenth of the ions' permittivity along it, or else the one that gives most. Where several give about a tenth, a slight change in the forces can change which that is. Even with no strain, a film's plane can split equal vibrations, and so their share. A negative frequency is an imaginary one. A polar distortion is one that allows a polarisation which the ions on their ideal sites wouldn't, and may be only a dopant's off-centring. Shifts are from the nearest ideal sites, less the anions' mean shift. Their polarisation has no part from the electrons, and includes that of the atoms that move around a dopant or vacancy, which isn't ferroelectricity. Space groups hold within 0.012 Å, and coordinations are Hoppe's effective ones. A cell's framework is the bonds of the cations on Sn's sites, up to 1.3 times each one's mean length. The cell counts as its phase while it keeps most of the ideal framework's bonds, gains few others, and keeps roughly its shape, so it may be tilted, distorted, or rebuilt around a dopant.", "known_errors": ["Against measurements, where the first method is judged by marks that were set beforehand. In these checks alone, a cell with any polar distortion counts as having a 1/ε of 0, since none of the measured crystals is ferroelectric.", "1/ε of zirconates, hafnates, scandates and like perovskites at room temperature, in r²SCAN+rVV10, PBEsol and the LDA: 22 values are off by a mean 10%, 13% and 11%, or with signs −2.5%, −8% and −2.3% (mark 20%). That passes.", "1/ε between undoped oxides or their axes, in r²SCAN+rVV10, PBEsol and the LDA: 20 changes are off by 23%, 24% and 26% of their mean size (mark 50%); the sign is right in 20, 20 and 20 of 20 (mark 80%). That passes. Scored again afterwards, with each polar cell's own permittivity: 20 changes are off by 24%, 26% and 26% of their mean size; the sign is right in 20, 19 and 20 of 20.", "Anatase's soft mode under strain, with no measurement on strained rutile, in r²SCAN+rVV10, PBEsol and the LDA: 3 changes are off by 113%, 121% and 62% of their mean size (mark 50%); the sign is right in 3, 3 and 3 of 3 (mark 100%). That misses.", "The permittivity in a field has no check against measurements for such oxides.", "Undoped oxides' soft modes at room temperature, in r²SCAN+rVV10, PBEsol and the LDA: 11 values are off by a mean 17%, 27% and 15%, or with signs −14%, −27% and −9% (mark 15%). That misses.", "Lattice constants from rutile to RuO₂, IrO₂ and SnO₂, in r²SCAN+rVV10, PBEsol and the LDA: 6 changes are off by 10%, 17% and 16% of their mean size (mark 20%); the sign is right in 6, 6 and 6 of 6 (mark 100%). That passes.", "Undoped oxides' lattice constants at room temperature, in r²SCAN+rVV10, PBEsol and the LDA: 12 values are off by a mean 0.2%, 0.3% and 1.2%, or with signs −0.2%, −0.3% and −1.2% (mark 0.5%). That passes.", "Undoped oxides' optical permittivity, which for the first method is PBEsol's on its structure, in r²SCAN+rVV10, PBEsol and the LDA: 7 values are off by a mean 15%, 16% and 15%, or with signs 15%, 16% and 15% (mark 10%). That misses.", "Undoped oxides' gaps, mostly optical ones, in HSE06, the dielectric-dependent hybrid, r²SCAN+rVV10, PBEsol and the LDA: 18 values are off by a mean 8%, 6%, 29%, 42% and 40%, or with signs −2.6%, 3.0%, −29%, −42% and −40% (mark 10%); 11 changes are off by 38%, 20%, 38%, 48% and 43% of their mean size (mark 50%); the sign is right in 10, 11, 10, 9 and 10 of 11 (mark 80%). That passes.", "A ferroelectric cell's permittivity is that of one frozen domain. So a dopant or strain that makes it more polar can lower it here, and yet raise it at room temperature, by bringing the Curie point nearer. No such permittivity has a check against measurements.", "A finer k-mesh moved a soft mode's force constant by up to 0.1 eV/Å² in rutile, anatase and SrTiO₃, which is about 3% of a permittivity of 100, and 30% of one of 1,000. Equivalent axes can differ by as much. Four cases were repeated whole on finer meshes, which moved their gaps by under 1%.", "In the first 63 repeats in Quantum ESPRESSO, with other potentials, PBEsol's 1/ε differed by a median 3%. Soft crystals differed more: KTaO₃'s permittivity was about 330 here and 2,500 there, and BaO's 109 and 75.", "The learned potential slightly favours polar forms. Of the first 135 cells that were searched again from another seed, two ended lower, by 1 and 4 meV per formula unit. "], "doubts": ["Some of these results are doubtful; see the notes after them."], "static_permittivity_normal_to_the_film": {"r²SCAN+rVV10": 18.4, "PBEsol": 20.3, "LDA": 19.5}, "static_permittivity_along_a_b_c": {"r²SCAN+rVV10": [16.9, 16.9, 16.9], "PBEsol": [19.2, 19.2, 19.0], "LDA": [18.4, 18.4, 18.1]}, "mean_static_permittivity": {"r²SCAN+rVV10": 16.9, "PBEsol": 19.1, "LDA": 18.3}, "principal_static_permittivities": {"r²SCAN+rVV10": [16.2, 16.2, 18.4], "PBEsol": [18.1, 18.8, 20.5], "LDA": [17.4, 17.9, 19.6]}, "optical_permittivity_along_a_b_c": {"PBEsol on the r²SCAN+rVV10 structure": [4.79, 4.79, 4.79], "PBEsol": [4.84, 4.84, 4.82], "LDA": [4.68, 4.68, 4.67]}, "normal to the film": {"static_permittivity's_numerical_range": {"r²SCAN+rVV10": [18.1, 18.7], "PBEsol": [20.0, 20.7], "LDA": [19.2, 19.8]}, "permittivity_between_fields_of_±1_MV_per_cm": {"r²SCAN+rVV10": 18.4, "PBEsol": 20.3, "LDA": 19.5}, "polarisation_gained_in_each_field_uC_per_cm2": {"r²SCAN+rVV10": [1.54, 1.54], "PBEsol": [1.71, 1.71], "LDA": [1.64, 1.64]}, "energy_stored_in_each_field_J_per_cm3": {"r²SCAN+rVV10": [0.77, 0.77], "PBEsol": [0.85, 0.85], "LDA": [0.82, 0.82]}}, "soft_mode_along_a_b_c_per_cm": {"r²SCAN+rVV10": [130, 130, 130], "PBEsol": [123, 123, 141], "LDA": [128, 128, 147]}, "its_share_of_the_ions'_permittivity": {"r²SCAN+rVV10": [0.14, 0.14, 0.14], "PBEsol": [0.16, 0.16, 0.19], "LDA": [0.15, 0.15, 0.17]}, "the_cell's_lowest_and_highest_optical_vibration_per_cm": {"PBEsol": [27, 764]}, "gap_eV": {"r²SCAN+rVV10": 1.93, "PBEsol": 1.29, "LDA": 1.56, "HSE06": 2.95, "dielectric-dependent hybrid": 3.29}, "dielectric-dependent_hybrid's_share_of_exact_exchange": 0.209, "space_group": {"r²SCAN+rVV10": "R-3m", "PBEsol": "C2/c", "LDA": "C2/c"}, "a_b_c_A": {"r²SCAN+rVV10": [4.084, 4.084, 4.084], "PBEsol": [4.084, 4.084, 4.094], "LDA": [4.049, 4.049, 4.057]}, "angles_deg": {"r²SCAN+rVV10": [88.7, 88.7, 88.7], "PBEsol": [88.6, 88.6, 88.8], "LDA": [88.6, 88.6, 88.7]}, "volume_per_formula_unit_A3": {"r²SCAN+rVV10": 68.08, "PBEsol": 68.24, "LDA": 66.44}, "mean_polar_shift_of_Sn_along_a_b_c_A": {"r²SCAN+rVV10": [0.0, 0.0, 0.0], "PBEsol": [0.0, 0.0, 0.0], "LDA": [0.0, 0.0, 0.0]}, "mean_angle_at_the_anions_that_join_octahedra_deg": {"r²SCAN+rVV10": 180.0, "PBEsol": 172.9, "LDA": 173.8}, "saddles_that_it_left": {"PBEsol": ["R-3m, with a vibration of 64i per cm, for a gain of 3.07 meV per formula unit"]}, "as_a_film": {"normal_along_a_b_c": [0.58, 0.58, 0.58], "mean_stress_in_the_plane_GPa": {"r²SCAN+rVV10": -7.2, "PBEsol": -6.4, "LDA": -6.9}, "energy_over_the_stress-free_cell_meV_per_formula_unit": {"r²SCAN+rVV10": 61.8, "PBEsol": 53.8, "LDA": 57.1}}, "what_explains_them_in_r²SCAN+rVV10": {"by_element": {"Ba": {"mean_bond_A": 2.886, "shortest_bond_A": 2.856, "coordination": 12.0, "largest_shift_A": 0.0, "mean_PBEsol_born_charge_along_a_b_c_e": [2.79, 2.79, 2.79]}, "Sn": {"mean_bond_A": 2.042, "shortest_bond_A": 2.042, "coordination": 6.0, "largest_shift_A": 0.0, "mean_PBEsol_born_charge_along_a_b_c_e": [4.41, 4.41, 4.41]}, "O": {"largest_shift_A": 0.0, "mean_PBEsol_born_charge_along_a_b_c_e": [-2.4, -2.4, -2.4]}}, "framework's_bonds": {"ideal": 24, "lost": 0, "new": 0}, "valence_edge": {"over_the_mean_potential_at_the_oxygen_cores_eV": 121.91, "elements'_shares": {"O": 0.99}}, "conduction_edge": {"over_the_mean_potential_at_the_oxygen_cores_eV": 123.84, "elements'_shares": {"Sn": 0.7, "O": 0.3}}}, "changes": {"from": "perovskite BaSnO₃, as a (111) film at 0% biaxial strain", "1000 over the static permittivity normal to the film": {"r²SCAN+rVV10": -0.1, "PBEsol": 4.0, "LDA": 3.0, "methods_agree_on_the_sign": "too close to tell"}, "1000 over the mean static permittivity": {"r²SCAN+rVV10": 4.5, "PBEsol": 5.5, "LDA": 5.5, "methods_agree_on_the_sign": "yes"}, "the permittivity between fields of ±1 MV/cm normal to the film": {"r²SCAN+rVV10": 0.0, "PBEsol": -1.9, "LDA": -1.3, "methods_agree_on_the_sign": "too close to tell"}, "the gap, in eV": {"r²SCAN+rVV10": 0.31, "PBEsol": 0.3, "LDA": 0.33, "HSE06": 0.32, "dielectric-dependent hybrid": 0.39, "methods_agree_on_the_sign": "yes"}}, "r²SCAN+rVV10_structure": {"cell_A": [[4.129, 4.129, 0.091], [4.039, -4.039, 0.0], [-0.09, -0.09, -8.168]], "fractional_positions": {"Ba": "0.0000 0.0000 0.5000; 0.0000 0.0000 0.0000; 0.5000 0.5000 0.5000; 0.5000 0.5000 0.0000", "Sn": "0.0000 0.5000 0.7500; 0.0000 0.5000 0.2500; 0.5000 0.0000 0.7500; 0.5000 0.0000 0.2500", "O": "0.0000 0.5000 0.5000; 0.0000 0.5000 0.0000; 0.2500 0.2500 0.7500; 0.5000 0.0000 0.5000; 0.2500 0.2500 0.2500; 0.5000 0.0000 0.0000; 0.2500 0.7500 0.7500; 0.2500 0.7500 0.2500; 0.7500 0.2500 0.7500; 0.7500 0.7500 0.7500; 0.7500 0.2500 0.2500; 0.7500 0.7500 0.2500"}}, "notes_on_the_results": {"doubts": ["In PBEsol and the LDA a vibration is so flat that the space group, and the directions of any tilts or polarisation, aren't settled."]}, "run_times": ["a search with the learned potential PET-MAD, 2 runs (20 atoms): 46 to 73 s each on 16 vCPUs (AMD EPYC, Intel Xeon).", "PBEsol relaxation in VASP, 6 runs (20 atoms): 135 to 678 s each on 16 vCPUs (AMD EPYC, Intel Xeon).", "PBEsol forces on displaced atoms in VASP, 6 runs (20 atoms): 407 to 860 s each on 16 vCPUs (AMD EPYC, Intel Xeon).", "r²SCAN+rVV10 relaxation in VASP, 2 runs (20 atoms): 1,278 to 1,662 s each on 16 vCPUs (AMD EPYC).", "PBEsol permittivity and Born charges by perturbation theory in VASP, 3 runs (20 atoms): 766 to 1,086 s each on 16 vCPUs (AMD EPYC).", "r²SCAN+rVV10 forces on displaced atoms in VASP, 4 runs (20 atoms): 737 to 1,218 s each on 16 vCPUs (AMD EPYC).", "r²SCAN+rVV10 relaxation under constant forces in VASP (20 atoms): 697 s on 16 vCPUs (AMD EPYC).", "r²SCAN+rVV10 levels on a fine mesh in VASP (20 atoms): 346 s on 16 vCPUs (Intel Xeon).", "PBEsol relaxation under constant forces in VASP (20 atoms): 164 s on 16 vCPUs (AMD EPYC).", "PBEsol levels on a fine mesh in VASP, 3 runs (20 atoms): 127 to 196 s each on 16 vCPUs (AMD EPYC, Intel Xeon).", "LDA relaxation in VASP, 2 runs (20 atoms): 176 to 349 s each on 16 vCPUs (AMD EPYC).", "LDA forces on displaced atoms in VASP, 2 runs (20 atoms): 438 to 440 s each on 16 vCPUs (AMD EPYC).", "LDA permittivity and Born charges by perturbation theory in VASP (20 atoms): 781 s on 16 vCPUs (AMD EPYC).", "LDA relaxation under constant forces in VASP (20 atoms): 429 s on 16 vCPUs (AMD EPYC).", "LDA levels on a fine mesh in VASP (20 atoms): 163 s on 16 vCPUs (AMD EPYC).", "HSE06 single point in VASP, 2 runs (20 atoms): 479 to 587 s each on 32 vCPUs (AMD EPYC).", "dielectric-dependent hybrid single point in VASP (20 atoms): 648 s on 32 vCPUs (AMD EPYC)."]}